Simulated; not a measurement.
{"formula": "Ca2Cu4SnSb3", "space_group": "P-4m2", "property": "electric field gradients and quadrupole couplings", "method": {"name": "r²SCAN", "program": "dft", "known_error": "In our tests on 74 crystals, 83 quadrupole couplings of various elements lay typically 10% from the measured ones, and within 25% four times in five, though small ones can be far off."}, "notes": ["The gradients are for atoms at rest. Vzz is the tensor's principal value of largest size. A coupling is the size of eQVzz/h, for the isotope's tabulated quadrupole moment Q (Stone, IAEA, INDC(NDS)-0833, 2021). A site's number counts its element's sites in the structure's order.", "Spin–orbit coupling is left out, which can move the gradients at and beside Sn and Sb. In our tests it moved some heavy elements' by next to nothing, and Bi's in Bi₂Se₃ by over half."], "caution": "Some of these results are doubtful; see the notes after them.", "structure": {"cell": {"a": 4.385, "c": 11.049}, "sites": [["Ca", "2g", 0, 0.5, 0.2333], ["Cu", "1a", 0, 0, 0], ["Cu", "1b", 0.5, 0.5, 0], ["Cu", "2g", 0, 0.5, 0.6394], ["Sn", "1c", 0.5, 0.5, 0.5], ["Sb", "1d", 0, 0, 0.5], ["Sb", "2g", 0, 0.5, 0.8671]], "relaxed_in": "r²SCAN", "starting_structure": "a guess, made by putting other elements into a known structure and scaling its cell"}, "values": {"sites": {"Ca": {"Vzz_1e21_V_per_m2": 0.96, "asymmetry": 0.27, "isotope": "43Ca", "quadrupole_coupling_size_MHz": 0.947, "highest_NQR_line_MHz": 0.201}, "Cu1": {"Vzz_1e21_V_per_m2": -0.29, "asymmetry": 0.0, "Vzz_axis": "along c", "isotope": "63Cu", "quadrupole_coupling_size_MHz": 1.57, "highest_NQR_line_MHz": 0.784}, "Cu2": {"Vzz_1e21_V_per_m2": -0.42, "asymmetry": 0.0, "Vzz_axis": "along c", "isotope": "63Cu", "quadrupole_coupling_size_MHz": 2.23, "highest_NQR_line_MHz": 1.12}, "Cu3": {"Vzz_1e21_V_per_m2": -3.15, "asymmetry": 0.09, "Vzz_axis": "along c (towards a neighbouring Sb)", "isotope": "63Cu", "quadrupole_coupling_size_MHz": 16.7, "highest_NQR_line_MHz": 8.38}, "Sn": {"Vzz_1e21_V_per_m2": -21.6, "asymmetry": 0.0}, "Sb1": {"Vzz_1e21_V_per_m2": -17.9, "asymmetry": 0.0, "isotope": "121Sb", "quadrupole_coupling_size_MHz": 235, "highest_NQR_line_MHz": 70.5}, "Sb2": {"Vzz_1e21_V_per_m2": -1.78, "asymmetry": 0.3, "isotope": "121Sb", "quadrupole_coupling_size_MHz": 23.3, "highest_NQR_line_MHz": 6.87}}}, "ground_state": {"method": "r²SCAN", "program": "dft", "energy_above_hull_meV_per_atom": 47, "magnetic_order": "none"}, "notes_on_the_results": {"notes": ["By Löwdin's projections, Cu1's d orbitals hold 9.79 electrons, and dxy + dx²−y² − (dxz + dyz)/2 − dz² is +0.02, with z along the axis of Vzz; Cu2's d orbitals hold 9.79 electrons, and dxy + dx²−y² − (dxz + dyz)/2 − dz² is +0.02, with z along the axis of Vzz; Cu3's d orbitals hold 9.76 electrons, and dxy + dx²−y² − (dxz + dyz)/2 − dz² is 0.00, with z along the axis of Vzz. These counts move charge from anions to cations, so they compare only between sites with like neighbours, and to about 0.03 electron. A positive imbalance makes Vzz more positive, but uneven p orbitals, which aren't counted, often outweigh it.", "At Ca, Sn, Sb1 and Sb2, a coarser mesh of k-points may change the gradient by up to a quarter, or by 0.04 × 10²¹ V/m² where it is small."]}, "run_times": {"this_property": ["r²SCAN single point with electric field gradients (10 atoms, 1,960 k-points): 70 s on 16 vCPUs (Intel Xeon).", "r²SCAN single point with electric field gradients (10 atoms, 800 k-points): 1.8 min on 4 vCPUs (Intel Xeon).", "r²SCAN single point (10 atoms, 384 k-points): 79 s on 4 vCPUs (Intel Xeon).", "Together these used 31 vCPU-minutes."]}}